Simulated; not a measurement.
{"formula": "He", "space_group": "Fm-3m", "property": "lattice thermal conductivity", "of": {"temperature_K": 300}, "method": {"name": "the phonons' Boltzmann equation with three-phonon, four-phonon and isotope scattering, and wave-like tunnelling between branches, on forces from r²SCAN+rVV10", "program": "Our DFT code, phono3py 4.13 and FourPhonon 1.3, with our own scripts for the force constants", "known_error": "In our tests near 300 K, some in PBEsol, crystals that were too anharmonic for this method or had imaginary modes came out at 0.3 to 4 times the measured value."}, "notes": ["Wavevectors q are in the reciprocal axes of the conventional cell.", "The remaining notes are on the crystal's structure and ground state.", "In a crystal of molecules, the gap in r²SCAN+rVV10 was typically 35 to 45% narrower than by G₀W₀ in our tests."], "caution": "Some of these results are doubtful; see the notes after them.", "structure": {"cell": {"a": 6.428}, "sites": [["He", "4a", 0, 0, 0]], "relaxed_in": "r²SCAN+rVV10", "starting_structure": "a calculated one from the Materials Project"}, "values": {"conductivity_W_per_m_K": null}, "ground_state": {"method": "r²SCAN+rVV10", "program": "our DFT code", "energy_above_hull_meV_per_atom": 0, "magnetic_order": "none"}, "notes_on_the_results": {"notes": ["The conductivity isn't settled, since in displacements as large as thermal motion's at 300 K the cubic forces are 1157.9% of the harmonic ones, and we trust force constants of the lattice at rest only up to 30%. The fitted force constants give no imaginary phonon.", "Its phonons' widths are on average 100.0% of their frequencies, counting none as over 100%, where we trust this perturbation theory only up to 8%. Much of the heat would pass by tunnelling between modes, which this method overestimates in a crystal of weakly bound layers, chains or molecules. The solution itself came to 0.00 W/(m K), as a mean over directions. That and the figures below may be far off, and count as no values. In our tests, crystals that were too anharmonic mostly came out at 0.4 to 0.9 times their measured conductivities, but CuI at 4 times. The force constants were fitted to the forces in 66 randomly displaced supercells.", "The heat capacity is 0.62 MJ/(m³ K). In displacements as large as classical thermal motion's, the cubic forces are 1158% of the harmonic ones. The strongest bonds set that figure, which says little of a loosely held atom. Over all the modes, most of which carry little heat, the phonons' widths are on average 100.0% of their frequencies. Four-phonon collisions make 80% of the scattering of those that carry the heat.", "Half of the heat is carried by phonons below 3 cm⁻¹, and nine tenths below 8, in a spectrum that reaches 15. Half is carried by free paths of over 0.00 nm, in modes that hold 0.62% of the heat capacity. Half is carried by phonons that are faster than 0.31 km/s, and half by those that live longer than 0.01 ps. These medians follow whichever modes still carry the heat, so more scattering can raise them.", "By frequency, in steps of 5 cm⁻¹ from zero, the shares of the heat are 73 and 22%, with 5% above 10. By branch, counted from the lowest at each wavevector, they are 41, 35 and 25%.", "These are the 8 modes with the largest shares of the heat on this mesh of 29,791 wavevectors, each with its number of equivalent wavevectors, its frequency, speed and lifetime, and their joint share: branch 3 at q = (1/31, 1/31, 1/31), ×8, 1 cm⁻¹, 0.49 km/s, 0.03 ps, 4.3%; branch 2 at q = (1/31, 1/31, 1/31), ×8, 1 cm⁻¹, 0.24 km/s, 0.10 ps, 3.8%; branch 1 at q = (1/31, 1/31, 1/31), ×8, 1 cm⁻¹, 0.24 km/s, 0.10 ps, 3.8%; branch 1 at q = (3/31, 1/31, 1/31), ×24, 1 cm⁻¹, 0.31 km/s, 0.03 ps, 3.5%; branch 2 at q = (3/31, 1/31, 1/31), ×24, 2 cm⁻¹, 0.32 km/s, 0.02 ps, 2.6%; branch 2 at q = (2/31, 0, 0), ×6, 1 cm⁻¹, 0.33 km/s, 0.05 ps, 2.5%; branch 1 at q = (2/31, 0, 0), ×6, 1 cm⁻¹, 0.33 km/s, 0.05 ps, 2.5%; branch 3 at q = (2/31, 0, 0), ×6, 1 cm⁻¹, 0.38 km/s, 0.04 ps, 2.5%. The modes nearest Γ also stand for the longer waves that the mesh misses, so their shares, and those of the lowest frequencies, depend on the mesh. The four-phonon rates are sampled at random, so the lifetime and share of a mode that is scattered mostly that way can be far off.", "It would be the same with one isotope of each element, and the same by relaxation times. Tunnelling between modes gives 24% of it, or 0.00 W/(m K), which is left out of the shares of the heat above. Our own correction for the longest sound waves, which phono3py's mesh samples poorly, gives 8% of the conductivity. In grains of 100 nm, whose walls scatter every phonon, it is 0.00 W/(m K), or 0% as much. That includes 0.00 W/(m K) of tunnelling, which was calculated again with the walls' scattering added to the modes' widths. Of the heat in those grains, tunnelling aside, half is carried below 3 cm⁻¹ and nine tenths below 8. Tunnelling isn't calculated again for the mean value with one isotope of each element, but is held at 0.00 W/(m K). No value is given without four-phonon scattering, since it came out over three times as high or unphysical, as can happen where a mode has almost no three-phonon decay on the mesh.", "By the fitted force constants, the lowest mode of the waves that double the cell, at L, is 7 cm⁻¹, moving the atoms mostly across the wavevector. Under 40 cm⁻¹ the fit can be off by tens of cm⁻¹, and can hide a weak instability.", "At 300 K its phonons are strongly damped. Heat then also shifts their frequencies, which is left out, and can change the value by a third or more.", "In its harmonic spectrum, by frozen waves, a mode at Γ or on the zone's boundary is too soft, beside the calculation's noise, to be sure of its frequency or that it's real.", "The remaining notes are on the crystal's structure and ground state.", "Solid He's energy hardly depends on its volume, so the relaxed volume and density say little. In our tests in r²SCAN, with and without dispersion, hcp He ended at 50 to 62 Å³ per atom in our DFT code, and at 39 to 42 in VASP."]}, "run_times": {"this_property": ["Drawing of randomly displaced supercells: 1 s on 4 vCPUs (AMD EPYC).", "Our DFT code, r²SCAN+rVV10 single point, 70 runs: from 4 s (16 atoms, 18 k-points) to 26 s (32 atoms, 12 k-points) on 16 vCPUs, summing to 12 min.", "phono3py and FourPhonon, phonon Boltzmann transport with three-phonon scattering and randomly sampled four-phonon processes, after a fit of force constants to given forces (1 atom, 29,791 three-phonon q-points): 4.7 min on 16 vCPUs (AMD EPYC).", "Together these used 4.6 vCPU-hours."]}}